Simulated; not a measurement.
{"series": "Guests making the same hops into vacancies of amorphous W₂N, in which only the guest changes", "guest": "Be", "host": "amorphous W₂N", "what": "One Be atom on a site of W, hopping into a vacancy of that site's element beside it. A real glass needn't diffuse by vacancies, which can close up, above all when it's warm.", "method": "Plane-wave PAW DFT in our DFT code, in neutral cells at the host's own lattice, with a Gaussian smearing of 0.1 eV and no vibrational terms. r²SCAN relaxed the atoms to about 0.025 eV/Å, and ran climbing-image elastic bands to 0.06, at the one k-point (¼, ¼, ¼) and without the program's default test that a top has only one unstable direction. Its energies are single points with a search for lower electronic states, on a shifted 2×2×2 mesh, with a smooth cutoff centred on 510 eV, and are extrapolated to no smearing. PBEsol and RPBE have the same structures, scaled to the host's volume in that functional, with no relaxation or search of their own, so a very low barrier can come out negative. They start from r²SCAN's state, or for a foreign guest from V to Ni afresh, with a moment on it.", "search": "The learned potential PET-MAD-S 1.6 tried 24 random vacancies, each with up to three of its nearest like atoms. 23 stayed open at both ends of a hop with a barrier, and each took its easiest such hop. r²SCAN ran 12 of them for the host's own atom, and these are among those that it confirmed. So they aren't a fair sample of all its sites, and probably favour that atom over a guest. A guest starts from that atom's band. The potential also relaxed three bowed paths for it, and r²SCAN ran the lowest that went another way, if that was about as low. Other neighbours' hops, and the vacancy's way back round the guest, weren't tried.", "definitions": "The substitution energy is that of exchanging a host atom for the guest, with both elements as reservoirs. It and the binding count from any lower state to which the host relaxed once its atom was put back (host_settled_by_eV). A vacancy's formation energy is against its own element too. The binding is positive where the guest makes the vacancy cheaper to form. The barrier is the path's top over its start. The activation over the host's own atom is the guest's barrier, less that atom's on the same hop and less the binding. An element's reference is its crystal, relaxed in each functional: hexagonal close-packed Be; body-centred cubic W. A rate is (kT/h) exp(−barrier/kT), with that prefactor assumed, for a guest that is already at the start. It ignores the hop back, and so is no rate of diffusion. Neighbours lie within 0.45 Å of the sum of the two covalent radii. Charges and volumes are Bader's, and are null where the program warned of unstable basins at or beside the guest, and for Be, whose charges proved erratic. Moments are Hirshfeld's, and in a host that is otherwise no magnet a small one on the cell alone may be an artefact. atoms_near lists those within 3.6 Å of the guest, by their x, y and z from it in Å. band is at the one k-point, and gives each image's distance of the guest from its start in Å, and its energy in eV. Of the other bands, an unfinished one was usually stopped as too high, so its top is no saddle, and one to no well ends under 0.05 eV below its top. band's_warnings are the program's own codes. estimated_change_at_a_relaxed_volume_eV comes from the pressures and the bulk modulus, and isn't included in any value.", "lab_check": "This sort of host hasn't been checked. In metallic glasses, changes between guests in the main method's mean activation over the host's own atom missed those in measured activation energies of diffusion by 105% of their size.", "known_errors": "Sites differ, and one guest's barriers in one host scatter by a median 60% of their mean. A missed path leaves a barrier too high. Twice as many bowed paths from another seed moved 48 barriers by a mean of 0.000 eV (0.0% of their mean size). Going from the one k-point to the mesh moved 1309 barriers of voids and vacancies by a mean of 0.05 eV (5% of their mean size), and a 3×3×3 mesh then moved 16 voids' barriers by a mean of 0.02 eV (1% of their mean size). VASP's r²SCAN, on the same structures, differed from 23 barriers by a mean of 0.005 eV (0.5% of their mean size). The test of a top's order left 13 voids' barriers unchanged, 12 of them in metallic glasses. Three more, in trial cells of nitrides, gave no comparison, as the repeat found a lower start. No larger cell was tried.", "the_host": {"cells": "3 periodic cells with no surface, chosen from four or five for a low energy and no strong Bragg peak, though so small a cell can be partly ordered or demixed. Learned potentials quenched them from the melt (PET-MAD-S 1.6 at about 300 K/ps), with springs to keep hot anions from pairing. The learned PET-MAD-S 1.6 annealed each briefly and kept whichever of 520 or more local disturbances, swaps of unlike atoms among them, lowered it, and r²SCAN relaxed it to about zero stress. Such a glass can still settle further, and a deposited film can be more porous, less pure or crystalline.", "atoms_in_a_cell": {"N": 36, "W": 72}, "in_r²SCAN_without_spin": {"density_g_cm3": 16.05, "one_cell's_rough_bulk_modulus_GPa": 280, "states_at_the_Fermi_level_per_eV_and_atom": 0.44, "mean_Bader_charges_e": {"N": -1.51, "W": 0.76}}}, "over_the_hops": {"on_W_sites": {"substitution_energy_eV": {"count": 4, "mean": {"r²SCAN": -0.12, "PBEsol": 0.03, "RPBE": -0.12}, "r²SCAN's_range": [-0.49, 0.21], "r²SCAN's_standard_error": 0.14, "methods'_agreement_beyond_0.05_eV": {"on_each_member's_sign": {"agree": 2, "disagree": 1, "too_close_to_tell": 1}, "on_each_pair's_order": {"agree": 5, "disagree": 0, "too_close_to_tell": 1}}}, "binding_to_the_vacancy_eV": {"count": 2, "mean": {"r²SCAN": 0.12, "PBEsol": 0.17, "RPBE": 0.17}, "r²SCAN's_range": [-0.2, 0.44], "r²SCAN's_standard_error": 0.32, "methods'_agreement_beyond_0.05_eV": {"on_each_member's_sign": {"agree": 2, "disagree": 0}, "on_each_pair's_order": {"agree": 1, "disagree": 0}}}, "barrier_eV": {"count": 4, "mean": {"r²SCAN": 0.89, "PBEsol": 0.9, "RPBE": 0.78}, "r²SCAN's_range": [0.41, 1.74], "r²SCAN's_standard_error": 0.3, "methods'_agreement_beyond_0.05_eV": {"on_each_member's_sign": {"agree": 4, "disagree": 0}, "on_each_pair's_order": {"agree": 6, "disagree": 0}}}, "activation_over_the_host's_own_atom_eV": {"count": 2, "mean": {"r²SCAN": -1.09, "PBEsol": -0.84, "RPBE": -1.11}, "r²SCAN's_range": [-1.44, -0.74], "r²SCAN's_standard_error": 0.35, "methods'_agreement_beyond_0.05_eV": {"on_each_member's_sign": {"agree": 2, "disagree": 0}, "on_each_pair's_order": {"agree": 1, "disagree": 0}}}}}, "hops": [{"hop": 1, "cell": 1, "between_sites_of": "W", "no_binding": "The guest's places with and without the vacancy are 1.0 Å apart, so the difference between two sites might count as binding.", "barrier_eV": {"r²SCAN": 0.56, "PBEsol": 0.35, "RPBE": 0.44}, "end_over_start_eV": {"r²SCAN": -0.19, "PBEsol": -0.22, "RPBE": -0.05}, "substitution_energy_eV": {"r²SCAN": -0.49, "PBEsol": -0.47, "RPBE": -0.56}, "barrier_of_the_host's_own_atom_eV": {"r²SCAN": 1.27, "PBEsol": 1.15, "RPBE": 1.23}, "vacancy's_formation_energy_with_no_guest_eV": {"r²SCAN": 0.19, "PBEsol": 0.34, "RPBE": 0.08}, "log10_of_the_hop's_rate_per_s": {"100 °C": {"r²SCAN": 5.3, "PBEsol": 8.1, "RPBE": 7.0, "spread": 2.8}, "400 °C": {"r²SCAN": 8.9, "PBEsol": 10.5, "RPBE": 9.9, "spread": 1.6}}, "in_r²SCAN": {"with_no_vacancy": {"distance_from_the_site_Å": 0.8, "neighbours": {"W": {"count": 9, "shortest_Å": 2.42, "mean_Å": 2.63}}, "charge_e": null, "moment_μB": 0.0}, "at_the_start": {"neighbours": {"N": {"count": 1, "shortest_Å": 1.73, "mean_Å": 1.73}, "W": {"count": 6, "shortest_Å": 2.39, "mean_Å": 2.58}}, "charge_e": null, "moment_μB": 0.0, "atoms_near": "N -0.75 -0.78 -1.35; W -2.08 0.83 -0.83; W 2.37 0.30 0.08; W 0.85 -2.04 -1.03; W 0.49 2.40 -0.41; W 0.88 0.40 -2.58; N -0.69 1.01 2.52; W 1.17 1.84 2.07; W 0.30 -0.76 2.97; W -1.47 2.62 1.48; W -2.26 -2.25 -1.44"}, "at_the_top": {"neighbours": {"W": {"count": 7, "shortest_Å": 2.48, "mean_Å": 2.75}}, "charge_e": null, "moment_μB": 0.0, "atoms_near": "N -0.22 0.19 -2.37; W 1.29 -1.11 -1.80; W 0.72 0.16 2.43; W -1.44 1.75 -1.36; N -0.17 1.91 1.83; W 1.88 -1.75 1.04; N -1.24 -0.71 2.40; W -2.06 1.02 1.79; W -1.73 -1.16 -2.05; W 2.70 1.15 -0.58; W 0.00 -3.06 -0.68; N -2.01 -2.59 -0.69; W 1.65 2.77 1.41; W 0.96 3.24 -1.06"}, "moving_most_across_the_top": "the guest", "at_the_end": {"neighbours": {"N": {"count": 2, "shortest_Å": 1.69, "mean_Å": 1.71}, "W": {"count": 5, "shortest_Å": 2.65, "mean_Å": 2.74}}, "charge_e": null, "moment_μB": 0.0}, "jump_Å": 2.84, "neighbours_left_behind": 7, "other_atoms_that_moved_over_1_Å": [], "band": [[0.0, 0.0], [0.6, 0.34], [1.2, 0.66], [1.7, 0.52], [2.2, 0.2], [2.6, 0.05], [2.8, -0.12]], "moved_with_spin": false, "rise_in_the_cell's_pressure_from_start_to_top_GPa": -0.38, "estimated_change_at_a_relaxed_volume_eV": {"barrier": -0.03}}}, {"hop": 2, "cell": 1, "between_sites_of": "W", "barrier_eV": {"r²SCAN": 0.84, "PBEsol": 0.73, "RPBE": 0.77}, "end_over_start_eV": {"r²SCAN": 0.54, "PBEsol": 0.43, "RPBE": 0.55}, "substitution_energy_eV": {"r²SCAN": 0.21, "PBEsol": 0.28, "RPBE": 0.18}, "binding_to_the_vacancy_eV": {"r²SCAN": -0.2, "PBEsol": -0.17, "RPBE": -0.17}, "activation_over_the_host's_own_atom_eV": {"r²SCAN": -0.74, "PBEsol": -0.7, "RPBE": -0.68}, "barrier_of_the_host's_own_atom_eV": {"r²SCAN": 1.78, "PBEsol": 1.6, "RPBE": 1.62}, "vacancy's_formation_energy_with_no_guest_eV": {"r²SCAN": 1.09, "PBEsol": 1.42, "RPBE": 1.06}, "log10_of_the_hop's_rate_per_s": {"100 °C": {"r²SCAN": 1.5, "PBEsol": 3.1, "RPBE": 2.5, "spread": 1.6}, "400 °C": {"r²SCAN": 6.8, "PBEsol": 7.7, "RPBE": 7.4, "spread": 0.9}}, "in_r²SCAN": {"with_no_vacancy": {"distance_from_the_site_Å": 0.2, "neighbours": {"W": {"count": 10, "shortest_Å": 2.47, "mean_Å": 2.71}}, "charge_e": null, "moment_μB": 0.0}, "at_the_start": {"neighbours": {"W": {"count": 8, "shortest_Å": 2.49, "mean_Å": 2.69}}, "charge_e": null, "moment_μB": 0.0, "atoms_near": "W -1.81 1.50 0.82; W 1.77 -1.04 -1.44; W 0.60 -2.25 1.12; W 2.28 0.32 1.26; W -2.19 -1.33 0.81; W -0.51 -0.20 2.66; W 0.62 1.23 -2.62; W 0.54 2.26 1.88; W -0.50 -2.72 -1.29; W 0.01 3.20 -0.59; N 1.83 2.50 -1.32; N -1.09 -2.26 2.34; N 2.43 -1.51 2.05; W -0.91 -0.79 -3.33"}, "at_the_top": {"neighbours": {"W": {"count": 5, "shortest_Å": 2.48, "mean_Å": 2.71}}, "charge_e": null, "moment_μB": 0.0, "atoms_near": "W -0.04 0.71 2.37; W 0.73 -1.56 -1.83; N -1.22 1.96 -1.09; W 2.27 0.46 -1.12; N -2.88 -0.58 -0.40; W -2.54 -0.08 1.56; W -1.34 2.54 0.84; W 1.67 2.41 0.92; W -1.45 -2.71 -0.17; W -2.06 -1.06 -2.12; W -0.52 -2.10 2.30; W -0.82 1.04 -2.88; W 0.54 3.05 -1.42"}, "moving_most_across_the_top": "the guest", "at_the_end": {"neighbours": {"N": {"count": 1, "shortest_Å": 1.77, "mean_Å": 1.77}, "W": {"count": 7, "shortest_Å": 2.49, "mean_Å": 2.67}}, "charge_e": null, "moment_μB": 0.0}, "jump_Å": 2.94, "neighbours_left_behind": 6, "other_atoms_that_moved_over_1_Å": [], "band": [[0.0, 0.0], [0.6, 0.06], [1.3, 0.13], [1.9, 0.62], [2.4, 0.82], [2.7, 0.66], [2.9, 0.49]], "moved_with_spin": false, "rise_in_the_cell's_pressure_from_start_to_top_GPa": -0.21, "estimated_change_at_a_relaxed_volume_eV": {"barrier": -0.01}}}, {"hop": 3, "cell": 2, "between_sites_of": "W", "left_the_site": "With no vacancy beside it, the guest slid 1.0 Å off the site.", "barrier_eV": {"r²SCAN": 1.74, "PBEsol": 2.31, "RPBE": 1.62}, "end_over_start_eV": {"r²SCAN": 0.97, "PBEsol": 1.28, "RPBE": 1.1}, "substitution_energy_eV": {"r²SCAN": -0.13, "PBEsol": 0.15, "RPBE": -0.13}, "binding_to_the_vacancy_eV": {"r²SCAN": 0.44, "PBEsol": 0.5, "RPBE": 0.51}, "activation_over_the_host's_own_atom_eV": {"r²SCAN": -1.44, "PBEsol": -0.99}, "barrier_of_the_host's_own_atom_eV": {"r²SCAN": 2.74, "PBEsol": 2.79, "RPBE": 2.66}, "vacancy's_formation_energy_with_no_guest_eV": {"PBEsol": 0.62, "RPBE": 0.01}, "log10_of_the_hop's_rate_per_s": {"100 °C": {"r²SCAN": -10.6, "PBEsol": -18.3, "RPBE": -9.0, "spread": 9.3}, "400 °C": {"r²SCAN": 0.1, "PBEsol": -4.2, "RPBE": 1.0, "spread": 5.2}}, "in_r²SCAN": {"with_no_vacancy": {"distance_from_the_site_Å": 1.0, "neighbours": {"N": {"count": 1, "shortest_Å": 1.74, "mean_Å": 1.74}, "W": {"count": 8, "shortest_Å": 2.53, "mean_Å": 2.68}}, "charge_e": null, "moment_μB": 0.0}, "at_the_start": {"neighbours": {"N": {"count": 1, "shortest_Å": 1.77, "mean_Å": 1.77}, "W": {"count": 8, "shortest_Å": 2.51, "mean_Å": 2.65}}, "charge_e": null, "moment_μB": 0.0, "atoms_near": "N -1.21 -0.14 -1.28; W -1.85 1.60 -0.58; W 2.11 -1.25 -0.59; W 1.06 2.31 -0.53; W 1.81 0.63 1.83; W -0.48 -1.82 -1.94; W 0.45 0.71 -2.57; W -0.52 2.01 1.75; W 0.93 -2.00 1.73; N -0.86 -1.52 2.66; W -2.53 0.05 2.18; N 1.56 -3.15 0.13"}, "at_the_top": {"neighbours": {"N": {"count": 2, "shortest_Å": 1.61, "mean_Å": 1.61}, "W": {"count": 4, "shortest_Å": 2.5, "mean_Å": 2.66}}, "charge_e": null, "moment_μB": 0.0, "atoms_near": "N 0.23 -1.50 0.54; N 0.37 0.73 -1.40; W -0.88 1.44 1.85; W -0.13 -1.13 2.32; W 0.05 2.52 -0.83; N -2.66 -0.02 0.31; N -0.33 -1.76 -2.18; W 1.41 -0.60 -2.47; N -1.59 2.45 0.22; W 0.52 -2.89 -0.89; N 1.73 -0.82 2.77; N -2.33 0.74 -2.45"}, "moving_most_across_the_top": "the guest", "at_the_end": {"neighbours": {"N": {"count": 3, "shortest_Å": 1.68, "mean_Å": 1.69}, "W": {"count": 4, "shortest_Å": 2.58, "mean_Å": 2.82}}, "charge_e": null, "moment_μB": 0.0}, "jump_Å": 3.71, "neighbours_left_behind": 9, "other_atoms_that_moved_over_1_Å": [], "band": [[0.0, 0.0], [0.1, 0.35], [0.1, 0.72], [0.2, 0.51], [1.3, 1.12], [2.3, 1.72], [3.2, 0.85], [3.5, 0.77], [3.7, 0.73], [3.8, 0.94], [3.7, 1.04]], "band's_warnings": ["neb_end_point"], "other_bands'_tops_eV": ["2.10 (unfinished)"], "moved_with_spin": false, "rise_in_the_cell's_pressure_from_start_to_top_GPa": 2.42, "estimated_change_at_a_relaxed_volume_eV": {"barrier": -0.03}}}, {"hop": 4, "cell": 3, "between_sites_of": "W", "no_binding": "The guest's places with and without the vacancy are 1.3 Å apart, so the difference between two sites might count as binding.", "doubts": ["Some of these results are doubtful; see the notes after them."], "barrier_eV": {"r²SCAN": 0.41, "PBEsol": 0.22, "RPBE": 0.3}, "end_over_start_eV": {"r²SCAN": 0.38, "RPBE": 0.22}, "substitution_energy_eV": {"r²SCAN": -0.05, "PBEsol": 0.16, "RPBE": 0.01}, "barrier_of_the_host's_own_atom_eV": {"r²SCAN": 0.93, "PBEsol": 0.78, "RPBE": 0.89}, "vacancy's_formation_energy_with_no_guest_eV": {"PBEsol": 1.9, "RPBE": 1.42}, "log10_of_the_hop's_rate_per_s": {"100 °C": {"r²SCAN": 7.4, "PBEsol": 9.9, "RPBE": 8.8, "spread": 2.5}, "400 °C": {"r²SCAN": 10.1, "PBEsol": 11.5, "RPBE": 10.9, "spread": 1.4}}, "in_r²SCAN": {"with_no_vacancy": {"distance_from_the_site_Å": 0.1, "neighbours": {"W": {"count": 9, "shortest_Å": 2.5, "mean_Å": 2.69}}, "charge_e": null, "moment_μB": 0.0}, "at_the_start": {"neighbours": {"W": {"count": 8, "shortest_Å": 2.43, "mean_Å": 2.63}}, "charge_e": null, "moment_μB": 0.0}, "at_the_top": {"neighbours": {"W": {"count": 6, "shortest_Å": 2.5, "mean_Å": 2.72}}, "charge_e": null, "moment_μB": 0.0, "atoms_near": "N -1.38 1.55 -0.52; W 0.32 -1.27 -2.13; W -0.55 -1.20 2.27; W -0.03 1.56 2.17; W 1.51 1.14 -2.00; W 0.89 -2.70 0.32; W 2.25 -0.47 1.75; N 1.21 2.67 -0.71; N -3.01 -0.58 -0.15; W -2.11 -2.36 0.24; W 2.69 1.72 0.39; N -1.17 -0.75 -3.13; N -0.19 1.75 -3.08; W -2.40 2.43 0.98; N 0.35 -3.16 -1.66; W -3.01 -0.04 1.96"}, "moving_most_across_the_top": "the guest", "at_the_end": {"neighbours": {"N": {"count": 2, "shortest_Å": 1.64, "mean_Å": 1.69}, "W": {"count": 6, "shortest_Å": 2.59, "mean_Å": 2.78}}, "charge_e": null, "moment_μB": 0.0}, "jump_Å": 2.25, "neighbours_left_behind": 6, "other_atoms_that_moved_over_1_Å": [], "band": [[0.0, 0.0], [0.0, 0.05], [0.0, 0.06], [0.2, 0.09], [0.6, 0.27], [0.9, 0.4], [1.3, 0.32], [1.7, 0.33], [2.1, 0.34], [2.2, 0.33], [2.2, 0.3]], "moved_with_spin": false, "rise_in_the_cell's_pressure_from_start_to_top_GPa": -0.23, "estimated_change_at_a_relaxed_volume_eV": {"barrier": -0.02}}, "notes_on_the_results": {"doubts": ["The end lies under 0.05 eV below the top, on the band or in the single points, so the guest may fall straight back.", "At the start, a host atom lies over 1 Å from its place in the hop of the host's own atom.", "At the end, a host atom lies over 1 Å from its place in the hop of the host's own atom."]}}], "run_times": ["r²SCAN relaxations and elastic bands in our DFT code, for a hop into a vacancy, 4 runs (107 atoms): 28 to 108 s each on one H200.", "searches for lower electronic states, and single points in r²SCAN, PBEsol and RPBE, in our DFT code, 7 runs (107 to 108 atoms): 32 to 92 s each on one H200.", "a search for paths on the learned potential PET-MAD-S 1.6, 4 runs (107 atoms): 576 to 1,092 s each on 4 vCPUs (AMD EPYC).", "r²SCAN relaxations and elastic bands in our DFT code, for a hop into a vacancy, 4 runs (107 atoms): 35 to 147 s each on one H100.", "searches for lower electronic states, and single points in r²SCAN, PBEsol and RPBE, in our DFT code, 8 runs (107 to 108 atoms): 34 to 112 s each on one H100.", "r²SCAN relaxations in our DFT code, of a guest on the host's site, 4 runs (108 atoms): 320 to 521 s each on 8 vCPUs (Intel Xeon).", "r²SCAN relaxation of an element's crystal in our DFT code, 2 runs (1 to 2 atoms): 7 to 9 s each on 8 vCPUs (AMD EPYC).", "PBEsol relaxation of an element's crystal in our DFT code, 2 runs (1 to 2 atoms): 6 to 7 s each on 8 vCPUs (AMD EPYC).", "RPBE relaxation of an element's crystal in our DFT code, 2 runs (1 to 2 atoms): 6 to 8 s each on 8 vCPUs (AMD EPYC)."]}